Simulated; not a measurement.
{"formula": "La4Ru2Zn3", "space_group": "C2/m", "property": "relaxed structure and formation energy", "method": {"name": "r²SCAN", "program": "dft", "known_error": "On alloys and other crystals with few anions or none in our tests, it missed measured formation enthalpies by 0.05 eV per atom and volumes by 1.5% on average. Its competing phases and elements may have used any of our builds. Put on one zero, their energies agreed within 0.13 meV per atom in nine of ten, but about one magnetic run in fifty ended in another state."}, "notes": ["A learned potential took the relaxation's first steps, and DFT finished it. No distortion of lower symmetry was looked for, except any that an order of spins or orbitals brings, so the crystal may be unstable against one.", "The hull is built from a list of measured and predicted phases of these elements, in the same method. Most of those were relaxed by a learned potential and then loosely by DFT, which in a few left the potential's cell as it was.", "In our tests the cohesive energies of 22 transition metals missed by 0.4 eV per atom on average, and a compound carries its elements' errors in proportion.", "The states at the Fermi level are averaged over about 0.1 eV.", "A label such as La1 counts that element's sites, in the structure's order.", "The formation energy is relative to double hcp La, hcp Ru and hcp Zn.", "Our list of phases has no other structure of this formula, so none was compared."], "structure": {"cell": {"a": 16.309, "b": 4.064, "c": 7.477, "beta": 115.84}, "sites": [["La", "4i", 0.2209, 0, 0.1825], ["La", "4i", 0.431, 0, 0.6212], ["Ru", "4i", 0.4156, 0, 0.0565], ["Zn", "2a", 0, 0, 0], ["Zn", "4i", 0.1005, 0, 0.7365]], "relaxed_in": "r²SCAN", "before_relaxation": {"source": "a calculated one from the Alexandria database", "space_group": "C2/m", "cell": {"a": 16.298, "b": 4.054, "c": 7.381, "beta": 113.61}, "sites": [["La", "4i", 0.222, 0, 0.1925], ["La", "4i", 0.4357, 0, 0.6293], ["Ru", "4i", 0.4014, 0, 0.0358], ["Zn", "2a", 0, 0, 0], ["Zn", "4i", 0.1034, 0, 0.7367]]}}, "values": {"formation_energy_eV_per_atom": -0.314, "energy_above_hull_meV_per_atom": 80, "cohesive_energy_eV_per_atom": 3.95, "band_gap_eV": 0.0, "states_at_fermi_level_per_eV_per_atom": 0.71, "unenhanced_sommerfeld_coefficient_mJ_per_K2_per_mol_of_atoms": 1.67, "density_g_per_cm3": 7.1, "volume_Å3_per_atom": 24.78, "magnetic_order": "none", "dimensions_of_bonding": 3, "is_polar": false, "nearest_neighbours_Å": {"Ru–Zn": 2.59, "La–Ru": 2.61}, "neighbours": {"La1": "3 Ru (2 at 2.97 and 1 at 3.68 Å), 4 Zn (1 at 3.04, 1 at 3.25 and 2 at 3.38 Å) and 7 La at 3.56 to 4.06 Å", "La2": "2 Ru at 2.61 and 3.37 Å, 6 Zn (2 at 3.22, 2 at 3.23 and 2 at 3.26 Å) and 6 La at 3.45 to 4.06 Å", "Ru": "4 Zn (2 at 2.59 and 2 at 2.64 Å), 5 La (1 at 2.61, 2 at 2.97 and 2 at 3.37 to 3.68 Å) and 1 Ru at 3.21 Å", "Zn1": "4 Ru at 2.59 Å, 2 Zn at 3.06 Å and 6 La (2 at 3.25 and 4 at 3.26 Å)", "Zn2": "2 Ru at 2.64 Å (101° apart), 7 La at 3.04 to 3.38 Å and 1 Zn at 3.06 Å"}, "lowest_mixture_of_other_formulas": [{"formula": "La5Ru3Zn2", "space_group": "I2_13", "share_of_atoms": 0.694, "formation_energy_eV_per_atom": -0.392, "structure_is_by_analogy": true}, {"formula": "LaZn2", "space_group": "Imma", "share_of_atoms": 0.208, "formation_energy_eV_per_atom": -0.4, "structure_is_from": "the Materials Project"}, {"formula": "La2RuZn4", "space_group": "P4/nmm", "share_of_atoms": 0.097, "formation_energy_eV_per_atom": -0.391, "structure_is_by_analogy": true}], "energy_above_that_mixture_meV_per_atom": 80}, "notes_on_the_results": {"notes": ["No lower state came from starting with parallel or opposed spins."]}, "run_times": {"relaxation_and_ground_state": ["The learned potential PET-MAD, first guess at the structure, which DFT may not use (9 atoms): 18 s on 4 vCPUs (AMD EPYC).", "r²SCAN single point, 2 runs (9 atoms): 16 s (160 k-points, light settings) and 45 s (48 k-points, spin-polarised) on 4 vCPUs (AMD EPYC).", "r²SCAN single point, 9 runs: from 12 s (9 atoms, 160 k-points, spin-polarised, light settings) to 41 s (18 atoms, 80 k-points, spin-polarised, light settings) on 16 vCPUs (AMD EPYC), summing to 2.7 min.", "r²SCAN relaxation (9 atoms, 200 k-points, 10 steps): 35 s on 16 vCPUs (AMD EPYC).", "r²SCAN single point with band energies (9 atoms, 192 k-points, bands at 282 k-points): 16 s on 16 vCPUs (AMD EPYC).", "Together these used 62 vCPU-minutes."]}}